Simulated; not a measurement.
{"formula": "CoSe", "space_group": "Pmmn", "property": "Bader charges", "method": {"name": "r²SCAN+rVV10, with Bader's analysis of the density", "program": "our DFT code", "known_error": "In our tests on over 100 crystals, our DFT code's and VASP's mean charges of an element differed by 0.01 e in the median, and by about 0.3 e at most, in perchlorates, where our DFT code's match a calculation with all the electrons."}, "notes": ["A Bader charge is not an oxidation state: in a salt it's usually smaller, and in an alloy it also counts how the atoms share the space.", "Our own script averages the atoms' charges, and gives any maximum of the density on a bond between two like atoms of a non-metal or metalloid to those atoms.", "Electrons between the atoms, as in an electride, count as an atom's unless the density has a maximum there.", "The remaining notes are on the crystal's structure and ground state.", "Without a U, r²SCAN+rVV10 can turn an insulating sulfide or selenide with moments into a metal, as r²SCAN did GaV₄S₈ in our tests, though most such metals had no gap in HSE06 either.", "r²SCAN+rVV10 can give a metal moments that are too large, or that the real one lacks, and can choose the wrong order.", "r²SCAN puts the magnetic metals Cr, Fe and Co too low in energy beside many of their compounds, so this crystal's energy above the hull may be too high."], "caution": "The crystal's structure or ground state is in some doubt; see the notes after the results.", "values": {"mean_charges_e": {"Co": 0.54, "Se": -0.54}, "mean_basin_volumes_Å3": {"Co": 12.2, "Se": 26.0}}, "structure": {"origin_choice": 2, "cell": {"a": 3.663, "b": 3.839, "c": 5.425}, "sites": [["Co", "2a", 0.25, 0.25, 0.0166], ["Se", "2b", 0.25, 0.75, 0.2646]], "relaxed_in": "r²SCAN+rVV10", "starting_structure": "a calculated one from the Alexandria database"}, "ground_state": {"method": "r²SCAN+rVV10", "program": "our DFT code", "energy_above_hull_meV_per_atom": 101, "magnetic_order": "antiferromagnetic"}, "notes_on_the_results": {"notes": ["The remaining notes are on the crystal's structure and ground state.", "The crystal's relaxation began in space group P2_1/m with 4 atoms in the primitive cell, and ended within 0.03 Å of the higher symmetry of space group Pmmn.", "Another structure of this formula, one built by analogy with a form of MnSe, in space group F-43m, lies 69 meV per atom below the crystal.", "Another structure of this formula, one from the Materials Project in space group P6_3/mmc, lies 35 meV per atom below the crystal.", "In its magnetic order, a distortion strains the crystal by up to 1.0%, which is averaged out in the structure that is given."]}, "run_times": {"this_property": ["Our DFT code, r²SCAN+rVV10 single point with Bader charges (8 atoms, 640 k-points, spin-polarised): 1.8 min on 16 vCPUs (AMD EPYC)."]}}